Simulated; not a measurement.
{"material": "amorphous Sn₅₁Ga₃₉Zn₁₀ oxide", "nominal_atomic_percent": {"Ga": 14.42, "O": 63.03, "Sn": 18.85, "Zn": 3.7}, "how_its_cells_were_made": "The learned potential PET-MAD-S 1.6 cooled 6 melts of about 98 atoms (starting temperature 3000 to 3500 K) at 66 to 230 K/ps, with its pressure corrected to DFT's, to 45% of their starting temperature, and then to 300 K in a few ps. VASP, in r²SCAN+rVV10 without spin, then relaxed each glass's atoms and volume at 0 K. Springs kept the hot anions from pairing. So fast a quench leaves more disorder than a real glass has, and the composition may really crystallise or unmix.", "cell": "Number 3 of 6. One cell's values scatter about the glass's.", "atoms_in_the_cell": {"Ga": 14, "O": 62, "Sn": 19, "Zn": 3}, "structure": {"method": "A learned potential's quench, last relaxed in r²SCAN+rVV10 by our DFT code.", "cubic_cell_side_angstrom": 10.733, "positions_angstrom": {"Ga": [[3.31, 0.7, 3.98], [2.69, 6.72, 7.74], [1.04, 3.96, 7.58], [9.02, 0.43, 7.02], [7.8, 5.74, 4.24], [6.77, 10.34, 4.73], [2.99, 2.64, 10.07], [6.58, 4.55, 6.5], [3.82, 4.34, 6.32], [5.93, 2.7, 0.09], [0.54, 8.92, 7.68], [8.04, 7.73, 10.1], [4.64, 0.24, 1.23], [7.91, 10.16, 1.72]], "O": [[10.67, 5.38, 0.47], [1.69, 2.71, 6.43], [0.92, 8.29, 3.98], [3.03, 4.93, 4.77], [10.11, 8.11, 6.43], [4.85, 4.52, 2.44], [5.11, 5.62, 6.95], [8.07, 5.82, 6.08], [8.39, 10.09, 5.53], [5.45, 8.96, 5.26], [6.39, 8.33, 9.5], [6.96, 9.45, 3.13], [9.9, 1.49, 8.54], [5.1, 3.12, 6.58], [1.0, 7.14, 8.32], [1.49, 0.84, 3.82], [9.26, 7.03, 8.98], [9.65, 10.17, 2.96], [7.16, 4.35, 8.28], [5.73, 1.07, 4.8], [7.86, 1.89, 6.91], [8.33, 10.17, 8.53], [9.21, 3.22, 10.55], [5.2, 5.92, 10.4], [6.67, 4.2, 4.66], [1.43, 3.47, 9.4], [8.75, 4.77, 2.84], [5.39, 10.51, 7.67], [6.31, 10.39, 0.63], [4.06, 7.77, 8.33], [9.97, 4.3, 7.89], [4.21, 10.2, 2.87], [0.54, 1.08, 0.22], [3.32, 7.5, 3.36], [7.66, 2.01, 3.23], [4.06, 9.78, 10.34], [2.68, 4.91, 7.69], [3.17, 1.2, 0.55], [9.1, 7.17, 3.75], [8.7, 9.25, 0.26], [0.41, 9.62, 9.46], [4.62, 3.3, 9.71], [2.54, 7.43, 0.19], [3.31, 0.14, 5.75], [7.92, 6.65, 0.89], [2.31, 3.63, 1.08], [6.96, 3.98, 0.93], [5.44, 1.9, 1.67], [0.55, 5.6, 6.02], [2.55, 1.19, 8.8], [6.37, 6.61, 3.39], [5.27, 7.75, 1.42], [1.43, 5.78, 2.86], [2.86, 7.58, 6.1], [3.75, 2.52, 3.74], [0.0, 7.81, 1.25], [6.92, 1.68, 9.58], [0.08, 10.59, 6.62], [2.29, 9.65, 7.72], [10.55, 2.68, 2.19], [8.77, 0.94, 1.02], [1.68, 9.88, 1.45]], "Sn": [[2.15, 10.5, 10.22], [4.48, 7.8, 10.3], [6.47, 10.36, 9.35], [1.79, 6.57, 4.74], [1.83, 0.85, 6.96], [0.42, 3.46, 0.36], [5.81, 2.73, 3.54], [2.93, 4.23, 2.86], [5.18, 8.31, 3.33], [9.71, 6.23, 7.18], [9.62, 0.13, 10.04], [8.49, 2.95, 8.62], [0.39, 0.63, 2.24], [6.12, 5.81, 1.48], [8.55, 2.94, 1.79], [9.8, 8.9, 4.55], [9.66, 6.31, 1.94], [4.06, 9.19, 6.76], [1.85, 7.95, 2.03]], "Zn": [[5.28, 4.91, 8.79], [5.89, 1.46, 6.77], [0.49, 7.0, 10.18]]}}, "density": {"method": "The volume that VASP's r²SCAN+rVV10 gave after the learned potential's quench.", "known_error": "It was 4% from the measured density (root mean square) in 45 oxide glasses and dense films.", "g_per_cm3": 5.94}, "thermal_conductivity": {"method": "Calculated by the harmonic theory of Allen and Feldman, in r²SCAN+rVV10 without spin, by our plane-wave PAW DFT code. That relaxed the cell's atoms again at its volume, to 0.003 eV/Å, and found its force constants by perturbation theory, at 500 eV and Γ. They were interpolated to 4×4×4 wavevectors, with the long-ranged forces of the Born charges. A mode's diffusivity sums its couplings to the others by the heat flux, and we gave that sum's delta function a Gaussian's standard deviation of 1.1 meV, which is four spacings of the lower half of the modes. The modes have Bose–Einstein statistics, and the structure is frozen at every temperature. Anharmonicity, the long free paths of sound waves, any electrons' heat and a film's interfaces are left out.", "known_error": "It usually reads low, and it failed its check on films. For about 55 bulk oxide glasses at room temperature, it gave a median 0.8 of the measured value, and 0.65 to 1.1 for eight in ten. About a quarter of those were measured as diffusivities, which we multiplied by our own heat capacities. For 19 oxide and nitride films the median was 0.8 too, but that range was 0.5 to 1.6, and it predicted the changes between one laboratory's films no better than assuming none. In–Zn and In–Ga–Zn oxides read 0.45 to 0.75, and no oxide of Hf or Zr could be checked. Other temperatures are nearly unchecked, and the cold values can be much lower still, as Si₃N₄'s was at 100 K.", "at_300_k_w_per_m_k": 0.809, "along_x_y_and_z_at_300_k_w_per_m_k": [0.831, 0.753, 0.842], "by_temperature_w_per_m_k": {"100 K": 0.438, "150 K": 0.585, "200 K": 0.686, "250 K": 0.758, "300 K": 0.809, "400 K": 0.872, "500 K": 0.907, "600 K": 0.928}}, "dielectric_response": {"method": "Perturbation theory in r²SCAN+rVV10 by our DFT code, on a shifted 2×2×2 mesh, with the ions' part from the harmonic modes at Γ. One soft mode can dominate that part in a cell.", "known_error": "These weren't themselves checked against measurements. In 356 oxide cells both constants were a median 2% above those of a method in VASP, whose static constant erred by about 25% against measured oxides. That one was 1.6 to 1.8 times too high for five of nine films with much La or Zr, and only 0.4 to 0.6 of the four highest measured constants, those of Nb₂O₅, SrTa₂O₆, LaLuO₃ and a bismuth borate.", "electronic_dielectric_constant": 3.96, "static_dielectric_constant": 12.8, "mean_born_charges_e": {"Ga": 3.0, "O": -2.02, "Sn": 4.05, "Zn": 2.19}}, "notes_on_the_results": {"remarks": ["1 of the 6 melts showed Bragg peaks at first, and ended amorphous only when cooled again, faster."]}, "run_times": ["r²SCAN+rVV10 relaxation, perturbation theory with a field and Allen–Feldman sums in our DFT code (98 atoms): 682 s on 16 vCPUs (AMD EPYC)."]}